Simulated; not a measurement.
{"formula": "CsZnPdF5", "space_group": "Imma", "property": "spin–orbit splittings at the band edges", "method": {"name": "r²SCAN with spin–orbit coupling", "program": "dft", "known_error": "In our tests on 11 semiconductors with no atom heavier than tellurium, r²SCAN's split-off energies were typically 5% under the measured ones (in Carrier and Wei, arXiv:cond-mat/0403409), while its gaps are usually too narrow, and its spin splittings have had only one test against measurement (Sakano et al., arXiv:1205.3005)."}, "notes": ["The bands, and so the gap, were made self-consistent with spin–orbit coupling, with no atom moved.", "The crystal has an inversion, which with time reversal keeps every level twofold, so no band's spins are split.", "Coordinates of k are in the reciprocal axes of the conventional cell."], "caution": "The crystal's structure or ground state is in some doubt; see the notes after the results.", "structure": {"cell": {"a": 6.498, "b": 7.574, "c": 10.629}, "sites": [["Cs", "4e", 0, 0.25, 0.6155], ["Zn", "4a", 0, 0, 0], ["Pd", "4c", 0.25, 0.25, 0.25], ["F", "4e", 0, 0.25, 0.9318], ["F", "16j", 0.2311, 0.065, 0.12]], "relaxed_in": "r²SCAN", "starting_structure": "a calculated one, made by putting other elements into a structure from the Materials Project or the Crystallography Open Database and relaxing it with the learned potential PET-OMat"}, "values": {"r²SCAN_gap_without_the_coupling_eV": 1.08, "r²SCAN_gap_with_the_coupling_eV": 1.07, "valence_top_at": "Γ", "conduction_bottom_at": "zone-boundary point k = (0, 0, 1)", "valence_spin_splitting_meV": 0, "valence_spin_splitting_coefficient_α_eV_Å": 0, "conduction_spin_splitting_meV": 0, "conduction_spin_splitting_coefficient_α_eV_Å": 0}, "ground_state": {"method": "r²SCAN", "program": "dft", "energy_above_hull_meV_per_atom": 0, "magnetic_order": "none"}, "notes_on_the_results": {"notes": ["Without the coupling, neither edge is a threefold level that lies clear of the other bands, so no split-off energy is given.", "The remaining notes are on the crystal's structure and ground state.", "In our tests on compounds of Rh, Ir, Pd, Pt or Au with oxygen or a halogen, so narrow a gap in r²SCAN was typically 45 to 65% narrower than HSE06's, which may itself be too wide."]}, "run_times": {"this_property": ["r²SCAN+SOC single point with band energies (16 atoms, 45 k-points, with a search for the band edges over many further k-points): 18 s on 16 vCPUs (AMD EPYC)."]}}